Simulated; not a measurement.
{"formula": "TaVO5", "space_group": "P2_1/c", "property": "point defect", "of": {"defect": "Ta vacancy", "site": ["Ta", "4e", 0.4413, 0.7486, 0.7991]}, "method": {"name": "HSE06 supercell at one k-point, with the atoms held where r²SCAN left them after a search in PBEsol, and corrected for its size", "program": "VASP 6.6.1, with our DFT code for the band gap and the permittivities, and pydefect 0.10.1 for the correction", "known_error": "This sort of defect wasn't checked systematically, but donors' levels deeper than 0.1 eV were 0.3 eV from measured ones on average, and anion vacancies' 0.5 eV."}, "notes": ["Each charge's spin was chosen at a k-point that splits degenerate levels, and in PBEsol unless another came close there, so a higher one may be the true one. Only the nearest neighbours are listed, so longer bonds may be left out.", "In such a compound of Ta and V, HSE06's gap may be too wide as well as too narrow, and the levels' depths err with it.", "The remaining notes are on the crystal's structure and ground state.", "In our tests on thirteen oxides of pentavalent V, the gap in r²SCAN was from 13% narrower than the measured one to 30% wider, and more often wider."], "caution": "Some of these results are doubtful; see the notes after them.", "values": {"host_band_gap_eV": 3.6, "stable_charges": null, "transition_levels": [{"charges": "+3/-1", "above_valence_band_eV": null, "below_conduction_band_eV": null}, {"charges": "-1/-5", "above_valence_band_eV": 2.47, "below_conduction_band_eV": 1.14}]}, "structure": {"cell": {"a": 13.778, "b": 5.53, "c": 13.901, "beta": 120.34}, "sites": [["Ta", "4e", 0.0587, 0.2472, 0.3578], ["Ta", "4e", 0.4413, 0.7486, 0.7991], ["V", "4e", 0.1544, 0.7406, 0.562], ["V", "4e", 0.3457, 0.2424, 0.9076], ["O", "4e", 0.0054, 0.5197, 0.2604], ["O", "4e", 0.0768, 0.7452, 0.1268], ["O", "4e", 0.1194, 0.5251, 0.9724], ["O", "4e", 0.128, 0.0237, 0.9925], ["O", "4e", 0.2045, 0.248, 0.3654], ["O", "4e", 0.2953, 0.7425, 0.1611], ["O", "4e", 0.3749, 0.522, 0.3669], ["O", "4e", 0.378, 0.0234, 0.3509], ["O", "4e", 0.423, 0.2371, 0.5499], ["O", "4e", 0.4971, 0.0192, 0.757]], "relaxed_in": "r²SCAN", "starting_structure": "a calculated one from the Materials Project"}, "ground_state": {"method": "r²SCAN", "program": "our DFT code", "energy_above_hull_meV_per_atom": 0, "magnetic_order": "none"}, "notes_on_the_results": {"notes": ["Charges from +3 to −5 were calculated, in a supercell of 112 atoms whose images lie 11.1 Å apart. There, at one mean-value k-point, away from Γ, VASP relaxed 91 defect structures with PBEsol, and then, with r²SCAN, the best at each charge that the defect held. A relaxation stops, often at its first step in the second functional, once it is predicted to gain under 4 meV more in the first or 8 meV in the second, and that gain is counted. One that runs out of steps may have up to 50 meV left. The size correction (after Kumagai and Oba) uses a static permittivity of 25 to 44 by axis. Of two sites it is on the one that is lowest at a charge of −5, by 0.01 eV in PBEsol. Its other charges were started only there, and on another site its levels may differ.", "VASP then ran HSE06 on nine of the defect's structures and on the perfect cell, with the atoms held. Those are the states that were stable in r²SCAN or might become so, and the hybrid hasn't tested any other charge. The valence-band top is the perfect cell's highest level, moved by r²SCAN's step from its k-point to the true top, and the gap of 3.6 eV is HSE06's by our DFT code. These values leave out spin–orbit coupling, which hardly changes the ground state's gap.", "A hybrid can put a charge's structures and spins in another order than r²SCAN does, and tends to favour bonds between anions. So any other one that r²SCAN had relaxed was to be repeated too, if by r²SCAN's differences of energy it would come within 0.2 eV of being stable in HSE06, or within 0.8 eV where it has more such bonds than r²SCAN's choice. That added three runs, at a charge of −1, but none of them changes the stable states.", "The level (−1/−5) lies 2.47 eV above the valence-band top and 1.14 eV below the conduction-band bottom. It takes more than one electron at once (negative U), and there the charge −2 lies 0.47 eV higher, −3 lies 0.67 eV higher and −4 lies 0.48 eV higher.", "At a charge of −5, its 6 nearest O (at first 1.90 to 2.05 Å away) move by 0.1 to 0.3 Å outwards. At a charge of −1, with two unpaired electrons and 97% of the atoms' spin on two O, one O atom nearby moves 1.5 Å, and then has 1 O at 1.22 Å. At a charge of +3, with two unpaired electrons and 95% of the atoms' spin on two O, one O atom nearby moves 1.8 Å, and then has 1 O at 1.22 Å, while 3 other O atoms move 1.0 to 1.1 Å, and 6 atoms have between them formed 3 O–O bonds of 1.22 to 1.41 Å.", "At a charge of −2, HSE06 leaves a force of 1.7 eV/Å, net of any in the perfect cell, on an atom of a localised state that misses being stable by 0.47 eV, so that state might gain up to some tenths of an eV by relaxing.", "At a charge of +1, 0 and −1 at least one starting structure didn't settle, or rearranged the whole cell, and is left out. At a charge of −3 or above, the vacancy's holes can bond the anions around it in many ways. So further starting structures brought those anions together, or moved one towards the empty site. The most promising new structures, if any, were also relaxed in r²SCAN, and count where it finds them clearly lower. A still lower one isn't ruled out. At a charge of −5 the correction for the cell's size is 1.5 eV. It takes the charge as a point, and hasn't been tested here at so high a charge, so what rests on that state is less sure than usual.", "The study in r²SCAN has these doubts, which the hybrid hasn't tested. With the Fermi level at the valence-band top, V on Ta's site and a distant vacancy of V together may cost less, so there this vacancy may turn into such a pair.", "Separate calculations, on this crystal or similar ones, suggest that, at a charge of +3, +2, +1 or 0, the vacancy may have a lower structure than this search found, in which an atom of another element has left its own site for the empty one. So the values that this is estimated to change most aren't given, and others may be off by some tenths of an eV. The other values and notes are for the structures that were found, which may persist behind a barrier that wasn't calculated."]}, "run_times": {"this_property": ["Our DFT code, HSE06 single point (56 atoms, 8 k-points): 3.6 min on 32 vCPUs (AMD EPYC).", "Our DFT code, r²SCAN single point with band energies (56 atoms, 30 k-points, bands at 4 k-points): 22 s on 16 vCPUs (AMD EPYC).", "Our DFT code, r²SCAN DFPT Γ-point phonons, permittivity and Born charges with their ground state (56 atoms, 16 k-points, further k-points of its own for the field's response): 8.1 min on 16 vCPUs (AMD EPYC).", "pydefect, finite-size charge corrections, 116 runs: 2 to 5 s each on 4 vCPUs, summing to 4.9 min.", "Its runs, timed or not, include those on the perfect crystal, and the semilocal search for the defect's structures."]}}